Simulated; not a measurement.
{"formula": "NbO2", "space_group": "C2/m", "property": "surface energy and work function", "of": {"face": "(2 0 -1)", "termination": "NbO, with O at 0.46 Å beneath it as cut"}, "method": {"name": "r²SCAN on a slab", "program": "dft", "known_error": "In our r²SCAN tests, work functions were 0.2 eV too low on average and up to 0.7 (37 faces of 16 crystals), and five elements' mean surface energies within 21% of measurement; compounds' are untested."}, "notes": ["The surface stress is rough: in our test on one face of a metal, it went from 0.8 to 1.9 N/m with the mesh and the thickness.", "The cut breaks 13.7 Nb–O (1.92 to 2.48 Å) bonds per nm², for the two new faces together.", "The slab is bare and stoichiometric. A learned potential (PET-OMat) chose its cut and starting positions, from which r²SCAN relaxed it. A reconstruction may have been missed, and no other thickness was tried."], "caution": "The crystal's structure or ground state is in some doubt; see the notes after the results.", "structure": {"cell": {"a": 13.191, "b": 3.87, "c": 6.842, "beta": 111.56}, "sites": [["Nb", "4i", 0.0892, 0, 0.1561], ["Nb", "4i", 0.1932, 0, 0.7659], ["O", "4i", 0.0641, 0, 0.8335], ["O", "4i", 0.1387, 0, 0.4868], ["O", "4i", 0.2654, 0, 0.1548], ["O", "4i", 0.3611, 0, 0.8276]], "relaxed_in": "r²SCAN", "starting_structure": "a calculated one from the Alexandria database", "slab": {"atoms": 24, "thickness_A": 11.1, "surface_cell": {"a": 3.87, "b": 7.8, "gamma": 75.6}}}, "values": {"surface_energy_J_per_m2": 1.33, "work_function_eV": 3.7, "tensile_surface_stress_averaged_over_directions_N_per_m": -0.8, "outer_atoms_move_out_from_slab_middle_A": {"O": 0.06, "Nb": -0.45}}, "ground_state": {"method": "r²SCAN", "program": "dft", "energy_above_hull_meV_per_atom": 47, "magnetic_order": "none"}, "notes_on_the_results": {"notes": ["Another cut of this face gives 1.57 J/m².", "The remaining notes are on the crystal's structure and ground state.", "The crystal lies 47 meV per atom above another structure of this formula, one from the Materials Project in space group I4_1/a.", "The ground state's bands, in r²SCAN, touch or overlap only slightly, and that functional can close a real gap."]}, "run_times": {"this_property": ["The learned potential PET-OMat, first guess at the structure, which DFT may not use (12 atoms): 10 s on 4 vCPUs (AMD EPYC).", "The learned potential PET-OMat, screening and relaxations of candidate slabs, 3 runs (at most 112 atoms): from 63 s (1 face) to 10 min (15 faces) on 16 vCPUs (AMD EPYC), summing to 12 min.", "r²SCAN relaxation in a fixed cell, 5 runs (24 atoms, cell with vacuum): from 30 s (50 k-points, 8 steps) to 42 s (60 k-points, 11 steps) on 16 vCPUs (AMD EPYC), summing to 2.9 min.", "r²SCAN single point, 8 runs: from 19 s (12 atoms, 1,232 k-points) to 34 s (24 atoms, 112 k-points, cell with vacuum) on 16 vCPUs (AMD EPYC), summing to 3.5 min.", "Together these used 5.0 vCPU-hours.", "These runs were for 5 cuts of its faces together."]}}